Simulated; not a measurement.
{"formula": "YCd", "space_group": "Pm-3m", "property": "pair of antisites", "of": {"defect": "Cd and Y on each other's sites", "charge": 0}, "method": {"name": "r²SCAN supercell, relaxed in a fixed cell", "program": "dft", "known_error": "It wasn't checked against measurement; in our tests larger cells changed it by up to 0.52 eV, and may change it by more where the two atoms aren't neighbours or leave their sites."}, "notes": ["Two nearby atoms of unlike elements, from among Cd and Y, were exchanged in a supercell of 54 atoms that repeats every 11.2 Å, and all atoms were relaxed in the fixed cell."], "values": {"energy_to_exchange_two_nearby_atoms_eV": 1.91}, "structure": {"cell": {"a": 3.737}, "sites": [["Y", "1a", 0, 0, 0], ["Cd", "1b", 0.5, 0.5, 0.5]], "relaxed_in": "r²SCAN", "starting_structure": "a measured one from the Crystallography Open Database"}, "ground_state": {"method": "r²SCAN", "program": "dft", "energy_above_hull_meV_per_atom": 0, "magnetic_order": "none"}, "notes_on_the_results": {"notes": ["The pair is Cd–Y (3.24 Å), whose exchange takes 1.91 eV.", "The mean distance to the atoms that were nearest to each site goes from 3.24 to 3.38 Å with Y on Cd's site (1 Cd and 7 Y, which end at 3.16 to 3.68 Å) and from 3.24 to 3.18 Å with Cd on Y's site (1 Y and 7 Cd, which end at 2.97 to 3.26 Å). Those atoms are each site's nearest before the swap, and needn't be so afterwards. The distances that shorten by 0.4 Å or more, to under 3.6 Å, are 3 Cd–Y from 3.74 to 3.33 Å.", "A learned potential (PET-OMat) gave DFT its first guess, and found no other low minimum by pushing the atoms around this pair, leaving aside any in which it goes back."]}, "run_times": {"this_property": ["The learned potential PET-OMat, relaxations of a supercell with an antisite pair (54 atoms, 1 defect position): 22 s on 16 vCPUs (AMD EPYC).", "r²SCAN relaxation in a fixed cell, 2 runs (54 atoms, 3×3×3 k-mesh): 46 s (3 steps) and 71 s (5 steps) on 16 vCPUs (AMD EPYC).", "r²SCAN single point, 2 runs (2 atoms): 4 s (9×9×9 k-mesh) and 5 s (15×15×15 k-mesh) on 4 vCPUs (AMD EPYC).", "r²SCAN single point (54 atoms, 5×5×5 k-mesh): 86 s on 16 vCPUs (AMD EPYC).", "Together these used 61 vCPU-minutes.", "Its runs, timed or not, include those on the perfect crystal."]}}